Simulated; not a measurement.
{"film": "amorphous In–Ga–Zn oxide (In:Ga:Zn = 3:1:2)", "defect": "one added H", "method": "Plane-wave PAW DFT in VASP 6.6.1, with the potentials In_d, Ga_d_GW, Zn, O and H, at 450 eV, in a periodic amorphous cell of about 72 metal atoms, made self-consistent at the one k-point (¼, ¼, ¼). Each run begins with a rough one in PBEsol, which in a charged cell gives a BRMIX warning, as it starts from neutral atoms. Every run is a single point at a structure that r²SCAN relaxed in our DFT code, in a cell that a learned potential had quenched. A defect's structure is a minimum from a search about one site. It needn't be the lowest there, nor its charge the stable one. The cell has one defect for about 100 O, and a uniform background cancels any charge. Its O are matched to the perfect film's by the least movement, which also names any vacant site, and a distance from the defect is from the nearest of that site and its H. r²SCAN and LAK are meta-GGAs, and HSE06 is a screened hybrid. A quadrupole coupling, as NMR sees it, is C_Q = eQV_zz/h, where V_zz is the largest principal value in size of the electric field gradient at the nucleus, with the atoms at rest and no spin. η is that tensor's asymmetry, from 0 to 1, and near 1 the sign of C_Q means little. Q is 2.85783 for ²H, −25.58 for ¹⁷O, 772 for ¹¹⁵In, 107 for ⁷¹Ga and 122 for ⁶⁷Zn, in mb (Pyykkö, Mol. Phys. 116, 1328, 2018), the last good to 8%. The cores are frozen, so their polarisation is left out. The atoms described are any H, any hydroxyl's O, the nearest metal to any H on metal and, where electrons are trapped, the nearby metal or pair of metals whose spheres gain most s electrons in r²SCAN. Beside an H, those must also match the metals that hold the electrons in our DFT code. If that leaves no O or no metal, the most changed one is added, which is that within 4 Å whose 1s level the defect moves most, up or down. In, Ga and Zn count as bonded to O within 2.65, 2.35 and 2.5 Å, and to H within 2.45, 2.2 and 2.25, and H to O within 1.3.", "film's_making": "The film is modelled by 7 cubic, periodic and stoichiometric cells of 168 atoms, with no surface and no hydrogen of their own. A learned potential cooled each from a melt, at 10 K/ps from 1,900 to 700 K, at no pressure. 1 more of this film's cells was dropped for beginning to crystallise. r²SCAN relaxed the cells to zero pressure, though a cube keeps a shear stress of about 1 GPa, and aged them: it put a vacancy (neutral, and +2) or a proton at each O, or a hydride beside each metal atom, relaxed, undid that and relaxed again, and kept any form that was over 0.04 eV lower with no O–O or metal–metal bond. A wider search can still find lower ones. A sputtered or ALD film isn't made so, and its structure may differ.", "known_errors": "Against PySCF's r²SCAN with all electrons in 11 small molecules, the gradients at In, Ga and Zn were on average 10 to 12% too small with the usual potentials, and 2 to 4% with semicore ones, which free the next s and p shells. With either they were about 4% too small at O, and 3% too large at H. In four cells of amorphous InGaZnO₄, semicore potentials raised In's by 10%, Ga's by 9% and Zn's by 4%. No value here is corrected for that. In five defects' cells with the usual potentials, a cutoff of 600 eV or four k-points moved an element's in r²SCAN by under 1% on average. No larger cell was tried, and no second code has repeated a film.", "lab_check": "Against seven measured couplings of Zn, Ga and O in crystalline oxides and hydroxides, r²SCAN's median miss was 20%, which misses our bar of 15%, LAK's 20% and HSE06's 18%. r²SCAN's were 20 to 26% too small at three Ga, 43% at the one Zn, and up to 17% too large at three O. With semicore potentials, which we tried afterwards, its median miss was 18%. We found none at In or H, or in a film.", "series": "Quadrupole couplings: added H atoms in amorphous In–Ga–Zn oxide (In:Ga:Zn = 3:1:2)", "cell": {"name": "cell 4, site 103", "atoms_with_no_defect": "In36 Ga12 Zn24 O96", "side_Å": 12.93, "film's_density_g/cm³": 6.19}, "charge": "−1", "hydrogen_is": "a hydroxyl", "atoms_within_4_Å_of_the_defect_or_described_below,_by_their_numbers_in_this_cell,_xyz_in_Å": "H 168: 0.00 0.00 0.00; O 130: 0.43 0.29 -0.83; O 140: -0.95 0.70 1.50; In 35: 0.01 2.34 0.13; In 20: 0.93 -0.12 2.22; In 23: -0.67 -1.40 -1.87; O 87: 1.90 1.53 1.06; O 146: -2.24 -1.45 -0.39; In 5: 2.72 0.13 -0.51; O 103: 0.39 -2.70 -0.53; In 33: -2.86 0.57 0.44; O 120: 2.47 -1.11 1.24; O 138: -2.04 2.10 -0.86; O 85: -0.11 -1.97 2.40; In 9: -1.26 -2.79 0.96; O 89: 0.57 -0.94 -3.42; O 142: -2.01 -0.12 -3.15; O 94: 1.01 3.42 -1.56; O 126: 3.14 -1.74 -1.54; Zn 53: -2.04 0.43 3.32; In 30: 2.52 -3.03 0.36; Ga 36: 0.40 4.40 1.69", "about_this_form": ["In r²SCAN this form's highest filled level lies over the conduction edge or within 0.3 eV of it, so in a larger cell the band may take its electrons.", "Its H is bonded as at charge +1, and metals nearby trap the two further electrons. Except in Ga-rich films with no In, such forms nearly always lie over their site's form at +1 in HSE06, even with the Fermi level at the conduction edge."], "nuclei": [{"nucleus": "²H of atom 168", "is": "a hydroxyl's H", "neighbours_(and_how_many_O_each_metal_has)": "nearest O at 0.977 and 1.91 Å; its O has In at 2.27 Å (6 O), In at 2.30 Å (5 O), In at 2.32 Å (6 O)", "C_Q_MHz": {"r²SCAN": 0.257, "LAK": 0.256, "HSE06": 0.259}, "η": {"r²SCAN": 0.07, "LAK": 0.07, "HSE06": 0.06}}, {"nucleus": "¹⁷O of atom 130", "is": "a hydroxyl's O", "neighbours_(and_how_many_O_each_metal_has)": "In at 2.27 Å (6 O), In at 2.30 Å (5 O), In at 2.32 Å (6 O); H at 0.977 Å", "from_the_defect_Å": 0.98, "in_the_perfect_film": "In at 2.10 Å (6 O), In at 2.13 Å (6 O), In at 2.14 Å (6 O), In at 2.55 Å (6 O)", "moved_from_there_Å": 0.22, "in_the_perfect_film_in_r²SCAN": {"C_Q_MHz": 3.1, "η": 0.15}, "C_Q_MHz": {"r²SCAN": -5.85, "LAK": -6.27, "HSE06": -5.76}, "η": {"r²SCAN": 0.14, "LAK": 0.1, "HSE06": 0.18}}, {"nucleus": "¹¹⁵In of atom 35", "is": "a metal with a share of the trapped electrons", "neighbours": "O at 2.24, 2.26, 2.29, 2.30 and 2.34 Å; nearest metal Ga at 2.61 Å", "from_the_defect_Å": 2.34, "in_the_perfect_film": "O at 2.10, 2.11, 2.20, 2.20, 2.21 and 2.38 Å; nearest metal In at 3.05 Å", "moved_from_there_Å": 0.38, "s_electrons_gained_in_r²SCAN": 0.12, "in_the_perfect_film_in_r²SCAN": {"C_Q_MHz": -246, "η": 0.66}, "C_Q_MHz": {"r²SCAN": -180, "LAK": -196, "HSE06": -200}, "η": {"r²SCAN": 0.14, "LAK": 0.13, "HSE06": 0.13}}, {"nucleus": "⁷¹Ga of atom 36", "is": "a metal with a share of the trapped electrons", "neighbours": "O at 1.86, 1.88 and 1.97 Å; nearest metal In at 2.61 Å", "from_the_defect_Å": 4.73, "in_the_perfect_film": "O at 1.81, 1.83, 1.85 and 1.88 Å; nearest metal Zn at 3.07 Å", "moved_from_there_Å": 0.33, "s_electrons_gained_in_r²SCAN": 0.09, "in_the_perfect_film_in_r²SCAN": {"C_Q_MHz": 13.3, "η": 0.89}, "C_Q_MHz": {"r²SCAN": 16.4, "LAK": -18.0, "HSE06": 17.2}, "η": {"r²SCAN": 0.94, "LAK": 0.94, "HSE06": 0.99}}], "other_atoms_within_4_Å": {"columns": "the atom (and its neighbours), its distance from the defect in Å, C_Q in MHz in the perfect film in r²SCAN, the same here in r²SCAN, LAK and HSE06, and η here in r²SCAN", "rows": ["O 140 (In3Zn) 1.91 3.43 2.99 2.78 3.26 0.71", "In 20 (5 O, was 6 O) 2.41 205 215 212 221 0.85", "In 23 (6 O) 2.43 -150 -221 -220 -232 0.72", "O 87 (In4) 2.66 -3.24 -2.70 -2.57 -2.94 0.63", "O 146 (In4) 2.70 -1.60 -1.20 -1.18 -1.25 0.43", "In 5 (6 O) 2.77 129 -166 -166 -174 0.86", "O 103 (In3Zn) 2.78 -2.10 -2.46 -2.29 -2.64 0.63", "In 33 (5 O, was 6 O) 2.95 295 266 265 282 0.14", "O 120 (In4) 2.98 2.28 1.99 1.92 2.03 0.64", "O 138 (In4) 3.05 -1.63 1.91 1.73 2.03 0.57", "O 85 (In2Ga) 3.11 5.08 5.46 5.09 5.69 0.14", "In 9 (5 O, was 6 O) 3.21 -151 162 161 -169 0.99", "O 89 (In3) 3.59 5.50 5.36 4.86 5.66 0.36", "O 142 (In3Ga) 3.74 -2.88 -2.95 -2.83 -3.04 0.23", "O 94 (In3Zn) 3.89 -1.68 -2.06 -2.08 -2.21 0.87", "O 126 (In4) 3.91 2.22 2.30 2.16 2.44 0.66", "Zn 53 (4 O) 3.92 16.2 -20.1 -20.3 -20.8 0.79", "In 30 (6 O) 3.95 -162 -231 -230 -242 0.34"]}, "run_times": ["r²SCAN ground state, with core levels and field gradients, in VASP, 2 runs (168 to 169 atoms): 572 to 1,009 s each on 16 vCPUs (Intel Xeon).", "LAK ground state, with core levels and field gradients, in VASP (169 atoms): 528 s on 16 vCPUs (AMD EPYC).", "HSE06 ground state, with core levels and field gradients, in VASP (169 atoms): 4,063 s on 16 vCPUs (AMD EPYC)."]}